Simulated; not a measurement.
{"material": "I4/mmm In(101) on P-3m1 SrMg₂As₂(0001)", "family": "metals on semiconductors and insulators", "design": {"substrate": "SrMg2As2", "film": "In", "fit": 1}, "method": "One abrupt interface between two stoichiometric slabs in vacuum, at 0 K, with the film strained to the substrate. Indices are on the axes of each space group's standard setting. Each crystal was relaxed beforehand in r²SCAN+rVV10 in VASP. The learned potential PET-MAD ranked its faces and endings, and with D3 chose the arrangement, and but for magnetic metals and some other magnets set the film's thinning and inner displacements and each slab's far face, which DFT holds as they are. r²SCAN+rVV10 in our DFT code (PAW, 480 eV, dipole correction) relaxed up to 6 Å on each side of the interface, and the same atoms of each slab alone, for up to three pairs of endings. The values are those of the pair with the highest work of separation less the cost of its two cuts, which is the potential's less what the bare slabs gain in DFT. Band edges are those of the unstrained bulk crystals in HSE06, plus any spin–orbit shift from r²SCAN in VASP, lined up by the atoms' potentials in each slab's middle, and followed to the interface along any field there.", "check_against_measurements": {"summary": "The barriers were compared with published measurements on 249 pairs, whatever face was measured and with a pair's two barriers related by its measured gap, and were 0.45 eV off for electrons and 0.53 for holes (root mean square), with the largest misses on wide gaps. Their differences between two substrates under one metal beat predicting none, though for electrons only narrowly without the gaps of over 5 eV, but those between two metals on one substrate didn't: they were 0.44 eV off against 0.38, though 70% of those measured at 0.2 eV or more had the right sign. The works were compared with those of 62 pairs, mostly from liquid drops on ceramics or glass and then raised by 28% (the median by which the solid metals' calculated surface energies exceed their liquids' measured surface tensions), and were 0.76 J/m² too high on average, most of all on nitrides, SiC and diamond, and their differences were worse than predicting none (1.04 against 0.54 J/m²). The dipole is unchecked. Where two metals' barriers were calculated to differ by 0.65 eV or more, the measured difference was typically a third of that, so a ranking of metals is the calculation's, and may not hold in real contacts. The 25 electron barriers that were calculated at 0.6 eV or less, with 1.5 eV or more for holes, were 0.5 eV too low on average. About a fifth of the library was added after this comparison: most of its magnets, ordered alloys and semimetals, every crystal of over 24 atoms, and those with Pr, Nd or a noble gas. Eleven electron barriers with those metals, seven of them Cr's, were then 0.77 eV off, or 0.43 without Cr on BN, which was 2.2 eV too low. Three more were stopped unfinished.", "properties": {"electron barrier": {"bar": "missed, with an error in a change of substrate of 0.63 eV, against a bar of 0.40 and 1.31 for predicting no change", "least_change_taken_as_resolved": "0.65 eV"}, "hole barrier": {"bar": "missed, with an error in a change of substrate of 0.80 eV, against a bar of 0.40 and 1.71 for predicting no change", "least_change_taken_as_resolved": "0.8 eV"}}, "failed": {"a barrier's change between two metals on one substrate": "an error of 0.44 eV, against a bar of 0.40 and 0.38 for predicting no change", "work of separation": "an error in a change of 1.04 J/m², against a bar of 0.45 and 0.54 for predicting no change"}}, "warnings": ["Nothing tests how far the two crystals would react in time, or whether this interface could be grown. Other faces, endings or oxygen contents can give very different values."], "caution": "Some of these results are doubtful; see the notes after them.", "substrate": {"formula": "SrMg2As2", "space_group": "P-3m1", "face": "(0001)", "cells_in_the_ending": 1, "outer_planes_before_relaxing": "Mg, As at 0.8 Å, Sr at 2.7 Å", "on_the_relaxed_bare_face": "each element's outermost atom lies at a depth of 0.0 Å for Mg, 0.6 Å for As and 2.6 Å for Sr", "hse06_gap_eV": 1.86, "r2scan_rvv10_gap_without_spin_orbit_coupling_eV": 1.7, "spin_orbit_coupling_included": true, "bare_ionisation_energy_eV": 4.18, "bare_electron_affinity_eV": 2.32}, "film": {"formula": "In", "space_group": "I4/mmm", "face": "(101)", "cells_in_the_ending": 1, "outer_planes_before_relaxing": "In, In at 2.7 Å", "note": "The lattice lengths are the unstrained crystal's, and the bare levels the strained film's.", "bare_work_function_eV": 4.0}, "fit": "7 cells of In(101) on 4 of SrMg₂As₂(0001), with [3-1-3] along [11-20], in 67.1 Å² and 95 atoms; the film is strained by +0.6% and +0.0% in the plane and −0.3% along its normal", "values": {"electron_barrier_eV": 0.95, "hole_barrier_eV": 0.91, "work_of_separation_J_per_m2": 0.76, "shortest_distance_across_A": 2.95, "interface_dipole_eV": 0.73}, "standard_errors": {}, "definitions": {"electron_barrier_eV": "The substrate's conduction edge less the Fermi level.", "hole_barrier_eV": "The Fermi level less the substrate's valence edge.", "work_of_separation_J_per_m2": "The energy to part the interface into two relaxed slabs, with the film still strained.", "shortest_distance_across_A": "The shortest distance between an atom of the substrate and one of the film.", "interface_dipole_eV": "How far joining raises the film's levels against the substrate's, from where a common vacuum level puts them."}, "search": ["the learned potential PET-MAD, with D3's dispersion, relaxed 32 placings, and has a work of separation of 0.75 J/m² for this one", "SrMg₂As₂ ends, before relaxing and in one cell of its face, in Mg, As at 0.8 Å, Sr at 2.7 Å"], "other_endings": [], "bonding": "shortest distance across 2.95 Å (In–As, the film's atom first); contacts within 1.17 times their covalent radii and 0.7 Å of both atoms' shortest: In–As 4.5 per nm² at 2.95–3.05 Å, In–Mg 13.4 per nm² at 2.97–3.28 Å", "structure": {"cell_A": [[8.804, 0.0, 0.0], [-4.402, 7.624, 0.0], [0.0, 0.0, 48.0]], "symbols": "Mg As Sr As Mg Mg As Sr As Mg Mg As Sr As Mg Mg As Sr As Mg Mg As Sr As Mg Mg As Sr As Mg Mg As Sr As Mg Mg As Sr As Mg Mg As Sr As Mg Mg As Sr As Mg Mg As Sr As Mg Mg As Sr As Mg In In In In In In In In In In In In In In In In In In In In In In In In In In In In In In In In In In In", "substrate_atoms": 60, "positions_from_the_learned_potential_A": [[2.2, 1.27, 7.38], [-0.0, 2.54, 7.97], [0.0, 0.0, 9.98], [2.2, 1.27, 11.9], [-0.0, 2.54, 12.7], [2.2, 1.27, 14.6], [-0.0, 2.54, 15.41], [0.0, 0.0, 17.35], [2.2, 1.27, 19.29], [-0.0, 2.54, 20.09], [2.2, 1.27, 21.99], [-0.0, 2.54, 22.81], [8.8, 0.0, 24.74], [2.18, 1.26, 26.71], [-0.0, 2.64, 27.48], [-0.0, 5.09, 7.38], [-2.2, 6.36, 7.97], [-2.2, 3.82, 9.98], [-0.0, 5.08, 11.9], [-2.2, 6.35, 12.7], [-0.0, 5.08, 14.6], [-2.2, 6.35, 15.41], [-2.2, 3.81, 17.35], [-0.0, 5.08, 19.29], [-2.2, 6.35, 20.09], [-0.0, 5.08, 21.99], [-2.21, 6.35, 22.81], [6.6, 3.81, 24.71], [0.0, 5.08, 26.52], [-2.11, 6.3, 27.48], [6.6, 1.27, 7.38], [4.4, 2.54, 7.97], [4.4, 0.0, 9.98], [6.6, 1.27, 11.9], [4.4, 2.54, 12.7], [6.6, 1.27, 14.6], [4.4, 2.54, 15.41], [4.4, -0.0, 17.35], [6.6, 1.27, 19.29], [4.4, 2.54, 20.09], [6.6, 1.27, 21.99], [4.4, 2.54, 22.81], [4.4, 0.0, 24.71], [6.62, 1.26, 26.71], [4.4, 2.54, 27.5], [4.4, 5.09, 7.38], [2.2, 6.36, 7.97], [2.2, 3.82, 9.98], [4.4, 5.08, 11.9], [2.2, 6.35, 12.7], [4.4, 5.08, 14.6], [2.2, 6.35, 15.41], [2.2, 3.81, 17.35], [4.4, 5.08, 19.29], [2.2, 6.35, 20.09], [4.4, 5.08, 21.99], [2.2, 6.36, 22.81], [2.2, 3.81, 24.71], [4.41, 5.1, 26.71], [2.11, 6.3, 27.48], [3.71, 0.82, 40.62], [4.36, 2.63, 37.92], [2.48, 2.27, 35.3], [3.7, 0.66, 32.77], [0.06, 6.98, 29.97], [0.56, 1.91, 40.62], [1.21, 3.72, 37.92], [-0.66, 3.36, 35.3], [0.66, 1.83, 32.55], [1.68, 0.93, 29.6], [6.22, 3.0, 40.62], [-1.93, 4.81, 37.92], [5.0, 4.45, 35.3], [6.39, 2.98, 32.77], [7.16, 0.99, 29.61], [3.08, 4.08, 40.62], [3.73, 5.9, 37.92], [1.86, 5.54, 35.3], [3.06, 4.16, 32.77], [4.39, 2.56, 30.5], [-0.07, 5.17, 40.62], [0.58, 6.99, 37.92], [-1.29, 6.63, 35.3], [-0.02, 5.14, 32.59], [1.59, 4.1, 29.97], [-3.21, 6.26, 40.62], [1.84, 0.45, 37.92], [-0.03, 0.1, 35.3], [-3.23, 6.22, 32.55], [-1.65, 4.19, 29.96], [2.45, 7.35, 40.62], [7.5, 1.54, 37.92], [5.63, 1.19, 35.3], [2.51, 7.39, 32.58], [4.37, 5.7, 29.59]], "relaxed_positions_A": [[2.2, 1.27, 7.38], [-0.0, 2.54, 7.97], [0.0, 0.0, 9.98], [2.2, 1.27, 11.9], [0.0, 2.54, 12.7], [2.2, 1.27, 14.6], [0.0, 2.54, 15.41], [0.0, 0.0, 17.35], [2.2, 1.27, 19.29], [0.0, 2.54, 20.09], [2.2, 1.27, 21.99], [-0.0, 2.54, 22.8], [8.8, 0.01, 24.75], [2.17, 1.28, 26.71], [-0.03, 2.65, 27.49], [-0.0, 5.09, 7.38], [-2.2, 6.36, 7.97], [-2.2, 3.82, 9.98], [0.0, 5.08, 11.9], [-2.2, 6.35, 12.7], [0.0, 5.08, 14.6], [-2.2, 6.35, 15.41], [-2.2, 3.81, 17.35], [0.0, 5.08, 19.29], [-2.2, 6.35, 20.09], [0.0, 5.08, 21.99], [-2.21, 6.36, 22.8], [6.59, 3.82, 24.72], [-0.02, 5.1, 26.56], [-2.14, 6.33, 27.51], [6.6, 1.27, 7.38], [4.4, 2.54, 7.97], [4.4, 0.0, 9.98], [6.6, 1.27, 11.9], [4.4, 2.54, 12.7], [6.6, 1.27, 14.6], [4.4, 2.54, 15.41], [4.4, 0.0, 17.35], [6.6, 1.27, 19.29], [4.4, 2.54, 20.09], [6.6, 1.27, 21.99], [4.4, 2.54, 22.8], [4.38, 0.01, 24.72], [6.59, 1.27, 26.72], [4.37, 2.57, 27.5], [4.4, 5.09, 7.38], [2.2, 6.36, 7.97], [2.2, 3.82, 9.98], [4.4, 5.08, 11.9], [2.2, 6.35, 12.7], [4.4, 5.08, 14.6], [2.2, 6.35, 15.41], [2.2, 3.81, 17.35], [4.4, 5.08, 19.29], [2.2, 6.35, 20.09], [4.4, 5.08, 21.99], [2.2, 6.36, 22.8], [2.19, 3.82, 24.72], [4.39, 5.12, 26.71], [2.11, 6.31, 27.49], [3.97, 0.53, 40.63], [4.62, 2.34, 37.93], [2.75, 1.99, 35.32], [3.81, 0.58, 32.8], [0.03, 7.0, 30.02], [0.83, 1.62, 40.63], [1.48, 3.43, 37.93], [-0.39, 3.08, 35.32], [0.77, 1.74, 32.6], [1.62, 0.98, 29.65], [6.49, 2.71, 40.63], [-1.67, 4.52, 37.93], [5.27, 4.17, 35.32], [6.48, 2.84, 32.77], [7.08, 1.08, 29.62], [3.34, 3.8, 40.63], [3.99, 5.61, 37.93], [2.12, 5.26, 35.32], [3.2, 4.19, 32.73], [4.29, 2.58, 30.47], [0.2, 4.89, 40.63], [0.85, 6.7, 37.93], [-1.02, 6.34, 35.32], [0.09, 5.01, 32.64], [1.5, 4.15, 29.97], [-2.94, 5.98, 40.63], [2.11, 0.17, 37.93], [0.23, -0.19, 35.32], [-3.07, 6.15, 32.58], [-1.76, 4.26, 30.03], [2.72, 7.07, 40.63], [7.77, 1.26, 37.93], [5.89, 0.9, 35.32], [2.62, 7.33, 32.48], [4.28, 5.77, 29.68]], "largest_force_eV_per_A": 0.038}, "notes_on_the_results": {"known_limit": "Against measurements of liquid metals on crystals with a gap, this method's works of separation did worse than predicting no change. They are those of ideal, clean faces, and can be many times the measured ones, above all on diamond, SiC and nitrides. ", "warnings": ["The calculated cell of In differs in shape from its measured one by over 5%, so the fit and the strains may not be the real crystal's."]}, "run_times": ["structure search with the learned potential PET-MAD and D3 (95 atoms): 105 s on 16 vCPUs (AMD EPYC).", "r²SCAN+rVV10 potentials and edges of a bulk crystal in our DFT code (5 atoms): 5 s on 16 vCPUs (AMD EPYC).", "HSE06 band edges of a bulk crystal in our DFT code (5 atoms): 12 s on 16 vCPUs (AMD EPYC).", "r²SCAN+rVV10 relaxation of a slab in our DFT code, 3 runs (35 to 95 atoms): 21 to 138 s each on 16 vCPUs (AMD EPYC).", "r²SCAN+rVV10 single point of a slab in our DFT code, 3 runs (35 to 95 atoms): 22 to 197 s each on 16 vCPUs (AMD EPYC)."]}